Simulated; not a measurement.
{"formula": "Sr5Nb4O15", "space_group": "P-3m1", "property": "Seebeck coefficient against doping and temperature", "of": {"carriers": "electrons"}, "method": {"name": "Boltzmann equation at a constant relaxation time, on HSE06's bands with spin–orbit coupling, as our own script fitted them to its levels and r²SCAN's", "program": "The DFT code and BoltzTraP2 26.3.1", "known_error": "In our only tests with gaps over 1 eV in r²SCAN, on three oxides and TiCoSb, whose gaps reach 2.2 eV, it fell short of all 14 measured coefficients, typically by a third. Our checks add no k-points between the lines that a note describes, so a value can occasionally be off by several times what they show, above all where many bands cross near an edge, as in a supercell."}, "notes": ["Each mass is that of one parabolic band with as many electrons and the same conductivity or Seebeck coefficient.", "While one sign of carrier conducts, the coefficient depends on how the relaxation time changes with energy, and not on its length. The second set of values has scattering in proportion to the density of states, which in doped crystals missed measurements by more, nearly always falling short, and sometimes had the wrong sign.", "Doping only moves the Fermi level in the static crystal's bands, which is crude at 10²¹ per cm³. Phonon drag and polarons are left out, and whether the crystal can be so doped or so heated isn't calculated.", "The remaining notes are on the crystal's structure and ground state.", "In a wide-gap oxide of Ti, V, Nb, Ta, Mo or W, the gap in r²SCAN is typically 0 to 15% below the measured edge of absorption, by our tests."], "caution": "Some of these results are doubtful; see the notes after them.", "structure": {"cell": {"a": 5.666, "c": 11.502}, "sites": [["Sr", "1a", 0, 0, 0], ["Sr", "2d", "1/3", "2/3", 0.2183], ["Sr", "2d", "1/3", "2/3", 0.5629], ["Nb", "2c", 0, 0, 0.321], ["Nb", "2d", "1/3", "2/3", 0.894], ["O", "3e", 0.5, 0, 0], ["O", "6i", 0.1656, 0.8344, 0.8062], ["O", "6i", 0.169, 0.831, 0.3917]], "relaxed_in": "r²SCAN", "starting_structure": "a guess, made by putting other elements into another crystal's structure, and relaxing or resizing it with learned potentials"}, "values": {"net_doping_per_cm3": [1e+18, 1e+19, 1e+20, 1e+21], "seebeck_coefficient_microvolt_per_K": {"300 K": [-539, -345, -184, -115], "600 K": [-715, -518, -330, -169], "900 K": [-780, -582, -386, -198]}, "seebeck_coefficient_with_scattering_by_density_of_states_microvolt_per_K": {"300 K": [-444, -249, -80, -64], "600 K": [-587, -390, -208, -123], "900 K": [-695, -498, -309, -176]}, "seebeck_coefficient_by_axis_microvolt_per_K": {"a": {"300 K": [-544, -350, -188, -116], "600 K": [-718, -521, -332, -169], "900 K": [-782, -583, -387, -198]}, "c": {"300 K": [-460, -263, -84, -75], "600 K": [-595, -398, -213, null], "900 K": [-669, -471, -278, null]}}, "conductivity_over_relaxation_time_1e18_per_ohm_m_s": {"300 K": [0.019, 0.19, 1.6, 13], "600 K": [0.015, 0.15, 1.4, 14], "900 K": [0.014, 0.14, 1.4, 14]}, "conductivity_over_relaxation_time_by_axis_1e18_per_ohm_m_s": {"a": {"300 K": [0.027, 0.27, 2.3, 20], "600 K": [0.022, 0.21, 2.1, 21], "900 K": [0.021, 0.21, 2.1, 21]}, "c": {"300 K": [0.003, 0.028, 0.16, 0.47], "600 K": [0.00099, 0.0097, 0.08, null], "900 K": [0.00055, 0.0054, 0.05, null]}}, "fermi_level_above_the_conduction_band_bottom_eV": {"300 K": [-0.1, -0.03, 0.04, 0.15], "600 K": [-0.27, -0.15, -0.03, 0.13], "900 K": [-0.47, -0.29, -0.11, 0.1]}, "conductivity_mass_in_electron_masses": {"300 K": [1.5, 1.5, 1.8, 2.1], "600 K": [1.9, 1.9, 2.0, 2.0], "900 K": [2.0, 2.0, 2.0, 2.0]}, "seebeck_mass_in_electron_masses": {"300 K": [1.4, 1.5, 1.8, 4.3], "600 K": [2.8, 2.8, 3.0, 3.6], "900 K": [3.1, 3.1, 3.1, 3.1]}, "highest_power_factor_over_relaxation_time_1e10_W_per_m_K2_s": {"300 K": 18, "600 K": 40, "900 K": 54}, "doping_at_that_power_factor_per_cm3": {"300 K": 1e+21, "600 K": 1e+21, "900 K": 1e+21}, "seebeck_coefficient_at_that_power_factor_microvolt_per_K": {"300 K": -115, "600 K": -169, "900 K": -198}, "gap_of_these_bands_eV": 4.05}, "ground_state": {"method": "r²SCAN", "program": "dft", "energy_above_hull_meV_per_atom": 15, "magnetic_order": "none"}, "notes_on_the_results": {"notes": ["The bands are r²SCAN's, corrected by a fit to HSE06's own levels at 36 k-points. Near the edges the fit misses a point that is left out of it by about 7 meV, on average.", "The bands have a gap of 4.05 eV, against a gap of 3.13 eV in r²SCAN with spin–orbit coupling.", "Within 0.3 eV of their bottom, the conduction bands have minima at Γ (one valley), at A (one valley, 0.10 eV higher) and at A (one valley, 0.18 eV higher). Valleys with a barrier of under 15 meV between them count as one. Where two bands cross, the interpolation can make the crossing look like a valley.", "The sums count the calculated bands' states within 1.2 eV of the band edges, with BoltzTraP2's limit on the Fermi function's argument (fd._FD_XMAX) set to 60. For the second set, our script finds the mean squared velocity at each energy in bins of 0.005 meV, on up to eight randomly shifted k-meshes.", "BoltzTraP2 interpolated the bands from 180 k-points that symmetry leaves distinct, and misses further points near the edges by about 3 meV. The crystal's lattice planes lie up to 11.5 Å apart, so each k-point near a band edge was put on a line of 16 across the zone, at right angles to those planes. As a check, the sums were repeated with lines of half as many, and with a Fourier series that is smoother from one line to the next, each time with other random shifts. That changes the given tables of Seebeck coefficients and conductivities by 3% or less, with a coefficient's size taken as at least 86 μV/K and at most 500. The values along an axis are null wherever it conducts under 2% as well as the best, since the fit's errors of a few meV can exceed the bands' own dispersion along it.", "The values without an axis are for grains of all orientations side by side. It can conduct under 5% as well along c as it does at best, so the coefficient there is of little use.", "The highest power factor is sought among the dopings of 10¹⁷ to 10²¹ per cm³ that give the coefficient the carriers' own sign, and leave the Fermi level within 0.5 eV of the gap. At 300, 600 and 900 K it is still rising at one of those limits.", "The remaining notes are on the crystal's structure and ground state.", "The crystal lies 15 meV per atom above another structure of this formula, a measured one (COD 8101224) in space group P-3c1."]}, "run_times": {"this_property": ["r²SCAN+SOC single point with band energies, 4 runs (24 atoms, 36 k-points): from 13 s (bands at 6 k-points) to 23 s (bands at 28 k-points) on 16 vCPUs (AMD EPYC), summing to 72 s.", "Gaussian-process model of a hybrid's correction to the bands, 3 runs: 1 to 2 s each on 4 vCPUs (AMD EPYC), summing to 4 s.", "HSE06+SOC single point with band energies, 5 runs (24 atoms, 18 k-points, bands at 6 k-points, light settings): 81 s to 1.9 min each on 32 vCPUs (AMD EPYC), summing to 7.9 min.", "r²SCAN+SOC single point with band energies, 2 runs (24 atoms, 36 k-points, bands at 67 k-points): 1.8 to 2.1 min each on 16 vCPUs (Intel Xeon).", "BoltzTraP2, band interpolation and Boltzmann transport, 3 runs (24 atoms, 17 bands): from 21 s to 25 s (both of those: 180 irreducible k-points) on 4 vCPUs (AMD EPYC), summing to 68 s.", "BoltzTraP2, band interpolation and search for valleys (24 atoms, 17 bands, 52 irreducible k-points): 2 s on 4 vCPUs (AMD EPYC).", "Together these used 5.6 vCPU-hours."]}}